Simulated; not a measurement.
{"formula": "Ca3Al2Si2", "space_group": "Immm", "property": "Seebeck coefficient against doping and temperature", "of": {"carriers": "electrons"}, "method": {"name": "Boltzmann equation at a constant relaxation time, on HSE06's bands with spin–orbit coupling, as our own script fitted them to its levels and r²SCAN's", "program": "The DFT code and BoltzTraP2 26.3.1", "known_error": "In our tests on five undoped semimetals at 300 K, it had the wrong sign in two, and missed the measured coefficients by 8 to 79 μV/K, while it gave another, Fe₂VAl, a false gap of about 1 eV. In later tests with the DFT code on ScAs and WSi₂, whose bands overlap by over 1 eV, it had the right signs, and missed their small coefficients by up to 7 μV/K. Our only test on a doped crystal whose bands overlap by over 0.1 eV in r²SCAN was Cu₃SbSe₄, which is really a semiconductor, and there it missed measured coefficients by up to 370 μV/K. Our checks add no k-points between the lines that a note describes, so a value can occasionally be off by several times what they show, above all where many bands cross near an edge, as in a supercell."}, "notes": ["Each mass is that of one parabolic band with as many electrons and the same conductivity or Seebeck coefficient. Those are of the electrons alone, and count the undoped crystal's own among them. The Seebeck mass is null where no such band was found.", "The values without an axis are for grains of all orientations side by side.", "While one sign of carrier conducts, the coefficient depends on how the relaxation time changes with energy, and not on its length. The second set of values has scattering in proportion to the density of states, which in doped crystals missed measurements by more, nearly always falling short, and sometimes had the wrong sign. Among undoped semimetals it had the measured sign in CoSi, NbP, NbAs, TaAs and ScAs, but on r²SCAN's bands not in Fe₂VAl.", "Doping only moves the Fermi level in the static crystal's bands, which is crude at 10²¹ per cm³. Phonon drag and polarons are left out, and whether the crystal can be so doped or so heated isn't calculated."], "caution": "Some of these results are doubtful; see the notes after them.", "values": {"net_doping_per_cm3": [1e+18, 1e+19, 1e+20, 1e+21], "seebeck_coefficient_microvolt_per_K": {"300 K": [0, 0, 0, 2], "600 K": [-1, 0, 0, 2], "900 K": [-2, -2, -2, 0]}, "seebeck_coefficient_with_scattering_by_density_of_states_microvolt_per_K": {"300 K": [-8, -7, -7, 0], "600 K": [-9, -9, -8, 1], "900 K": [-4, -4, -4, 5]}, "seebeck_coefficient_by_axis_microvolt_per_K": {"a": {"300 K": [-4, -4, -3, -1], "600 K": [-9, -9, -8, -4], "900 K": [-15, -15, -14, -9]}, "b": {"300 K": [5, 5, 5, 5], "600 K": [9, 9, 9, 10], "900 K": [13, 13, 13, 12]}, "c": {"300 K": [-5, -4, -4, -2], "600 K": [-13, -13, -12, -8], "900 K": [-27, -27, -26, -28]}}, "conductivity_over_relaxation_time_1e18_per_ohm_m_s": {"300 K": [160, 160, 160, 160], "600 K": [160, 160, 160, 160], "900 K": [160, 160, 160, 160]}, "conductivity_over_relaxation_time_by_axis_1e18_per_ohm_m_s": {"a": {"300 K": [230, 230, 230, 240], "600 K": [230, 230, 230, 240], "900 K": [220, 220, 220, 230]}, "b": {"300 K": [230, 230, 230, 210], "600 K": [230, 230, 230, 210], "900 K": [230, 230, 230, 210]}, "c": {"300 K": [21, 21, 21, 22], "600 K": [20, 20, 20, 22], "900 K": [20, 20, 20, 22]}}, "undoped_seebeck_coefficient_microvolt_per_K": {"300 K": 0, "600 K": -1, "900 K": -2}, "undoped_seebeck_coefficient_with_scattering_by_density_of_states_microvolt_per_K": {"300 K": -8, "600 K": -9, "900 K": -4}, "undoped_seebeck_coefficient_by_axis_microvolt_per_K": {"a": {"300 K": -4, "600 K": -9, "900 K": -15}, "b": {"300 K": 5, "600 K": 9, "900 K": 13}, "c": {"300 K": -5, "600 K": -13, "900 K": -27}}, "undoped_conductivity_over_relaxation_time_1e18_per_ohm_m_s": {"300 K": 160, "600 K": 160, "900 K": 160}, "undoped_conductivity_over_relaxation_time_by_axis_1e18_per_ohm_m_s": {"a": {"300 K": 230, "600 K": 230, "900 K": 220}, "b": {"300 K": 230, "600 K": 230, "900 K": 230}, "c": {"300 K": 21, "600 K": 20, "900 K": 20}}, "undoped_carriers_of_each_sign_per_cm3": {"300 K": 2.9e+21, "600 K": 2.9e+21, "900 K": 2.9e+21}, "fermi_level_above_the_conduction_band_bottom_eV": {"300 K": [0.97, 0.97, 0.98, 1.09], "600 K": [0.97, 0.97, 0.98, 1.09], "900 K": [0.97, 0.98, 0.99, 1.09]}, "conductivity_mass_in_electron_masses": {"300 K": [1.1, 1.1, 1.2, 1.3], "600 K": [1.2, 1.2, 1.2, 1.3], "900 K": [1.2, 1.2, 1.2, 1.3]}, "seebeck_mass_in_electron_masses": {"300 K": [null, null, null, null], "600 K": [0.34, 0.34, 0.32, 0.19], "900 K": [0.4, 0.4, 0.39, 0.35]}, "highest_power_factor_over_relaxation_time_1e10_W_per_m_K2_s": {"600 K": null, "900 K": 0.07}, "doping_at_that_power_factor_per_cm3": {"600 K": null, "900 K": 1e+17}, "seebeck_coefficient_at_that_power_factor_microvolt_per_K": {"600 K": null, "900 K": -2}, "overlap_of_these_bands_eV": 1.77}, "structure": {"cell": {"a": 4.084, "b": 4.547, "c": 18.457}, "sites": [["Ca", "2a", 0, 0, 0], ["Ca", "4j", 0.5, 0, 0.1864], ["Al", "4i", 0, 0, 0.4314], ["Si", "4j", 0.5, 0, 0.3562]], "relaxed_in": "r²SCAN", "starting_structure": "a measured one from the Crystallography Open Database"}, "ground_state": {"method": "r²SCAN", "program": "dft", "energy_above_hull_meV_per_atom": 6, "magnetic_order": "none"}, "notes_on_the_results": {"notes": ["The bands are r²SCAN's, corrected by a fit to HSE06's own levels at 56 k-points. Near the edges the fit misses a point that is left out of it by about 5 meV, on average.", "The bands have an overlap of 1.77 eV. A narrow gap or an overlap can change much with the method, and these results with it.", "Within 0.3 eV of their bottom, the conduction bands have minima at the zone-boundary point k = (0.5, 0.5, 0.5) (2 valleys). Here k is in the reciprocal axes of the conventional cell. Valleys with a barrier of under 15 meV between them count as one. Where two bands cross, the interpolation can make the crossing look like a valley.", "The sums count the calculated bands' states within 1.2 eV of the band edges, with BoltzTraP2's limit on the Fermi function's argument (fd._FD_XMAX) set to 60. For the second set, our script finds the mean squared velocity at each energy in bins of 0.005 meV, on up to eight randomly shifted k-meshes.", "BoltzTraP2 interpolated the bands from 2,519 k-points that symmetry leaves distinct, and misses further points in and around the overlap by about 2 meV. The crystal's lattice planes lie up to 9.2 Å apart, so each k-point near a band edge was put on a line of 12 across the zone, at right angles to those planes. As a check, the sums were repeated with lines of half as many, and with a Fourier series that is smoother from one line to the next, and on a coarser mesh of the interpolated bands, each time with other random shifts. That changes the given tables of Seebeck coefficients and conductivities by 2% or less, with a coefficient's size taken as at least 86 μV/K and at most 500. Any that it changes by over 5%, or doesn't give, is null, as is an axis's coefficient wherever its conductivity is. So is any mass or power factor that rests on one, or itself changes by over 10%, or whose best doping isn't settled.", "If the real crystal has a gap, even HSE06 may leave it too narrow or closed, since the structure was relaxed without one, which can move the bonds that set it.", "The undoped crystal's own electrons and holes change the coefficient by 10 μV/K or more up to 10²¹ per cm³ at 300 K, up to 10²¹ at 600 K and up to 10²¹ at 900 K, and the second set's often at heavier doping and lower temperature too. Those values, of which some even have their sign reversed, hang on the overlap, and on giving electrons and holes the same relaxation time.", "The undoped values hang on the overlap, and the coefficient above all on the assumption that electrons and holes have the same relaxation time.", "The highest power factor is sought among the dopings of 10¹⁷ to 10²¹ per cm³ that give the coefficient the carriers' own sign, and leave the Fermi level within 0.5 eV of the overlap. At 900 K it is still rising at one of those limits. At 300 K there is no such doping. At 900 K its coefficient is under 100 μV/K in size, so the carriers' own conduction of heat would leave a poor thermoelectric."]}, "run_times": {"this_property": ["r²SCAN+SOC single point with band energies, 17 runs (7 atoms, 320 k-points): from 12 s (bands at 17 k-points) to 67 s (bands at 241 k-points) on 16 vCPUs, summing to 10 min.", "Gaussian-process model of a hybrid's correction to the bands, 3 runs: 1 s each on 4 vCPUs (Intel Xeon), summing to 3 s.", "HSE06+SOC single point with band energies, 2 runs (7 atoms, 64 k-points, light settings): 5.8 min (bands at 17 k-points) and 7.2 min (bands at 22 k-points) on 16 vCPUs (AMD EPYC).", "BoltzTraP2, band interpolation and Boltzmann transport (7 atoms, 10 bands, 2,519 irreducible k-points): 2.4 min on 16 vCPUs (AMD EPYC).", "BoltzTraP2, band interpolation and Boltzmann transport, 3 runs (7 atoms, 10 bands): from 78 s to 2.7 min (both of those: 2,519 irreducible k-points) on 4 vCPUs (AMD EPYC), summing to 6.0 min.", "BoltzTraP2, band interpolation and search for valleys (7 atoms, 10 bands, 839 irreducible k-points): 34 s on 4 vCPUs (AMD EPYC).", "Together these used 7.3 vCPU-hours."]}}